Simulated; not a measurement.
{"formula": "Pt3CrTe8", "space_group": "C2/m", "property": "band gap", "method": {"name": "HSE06, without phonons or spin–orbit coupling", "program": "dft", "known_error": "In our tests HSE06 left no gap in two magnets that are measured to have one of about 1 eV or more."}, "notes": ["The calculation keeps the crystal's symmetry, so it could miss a gap that needs orbitals or charges to order, or atoms to pair.", "The remaining notes are on the crystal's structure and ground state.", "r²SCAN+rVV10 can give a metal moments that are too large, or that the real one lacks, and can choose the wrong order."], "values": {"band_gap_eV": 0.0}, "structure": {"cell": {"a": 10.961, "b": 8.033, "c": 8.848, "beta": 128.17}, "sites": [["Pt", "2a", 0, 0, 0], ["Pt", "4f", 0.25, 0.25, 0.5], ["Cr", "2b", 0, 0.5, 0], ["Te", "4i", 0.2069, 0, 0.6664], ["Te", "4i", 0.2899, 0, 0.3335], ["Te", "8j", 0.0443, 0.2488, 0.8322]], "relaxed_in": "r²SCAN+rVV10", "starting_structure": "a calculated one from the Alexandria database"}, "ground_state": {"method": "r²SCAN+rVV10", "program": "dft", "energy_above_hull_meV_per_atom": 2, "band_gap_eV": 0.0, "band_gap_with_spin_orbit_eV": 0.0, "magnetic_order": "antiferromagnetic"}, "run_times": {"this_property": ["HSE06 single point with band energies, 2 runs (24 atoms, 24 k-points, bands at 9 k-points, spin-polarised): 2.4 to 3.2 min each on 32 vCPUs (Intel Xeon).", "PBEsol+U single point, 6 runs (24 atoms, 6 k-points, spin-polarised): 20 to 45 s each on 4 vCPUs (Intel Xeon), summing to 3.6 min.", "PBEsol+U search for the lowest filling of the orbitals (24 atoms, 6 k-points, spin-polarised, light settings): 30 s on 4 vCPUs (Intel Xeon).", "Together these used 3.3 vCPU-hours."]}}